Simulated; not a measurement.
{"formula": "Au3NbTe4", "space_group": "P-43m", "property": "phonon spectrum", "method": {"name": "harmonic phonons by finite displacements in r²SCAN+rVV10", "program": "The DFT code for the forces and phonopy 4.13 for the interpolation, with our own scripts for the force constants and sums", "known_error": "In our tests of r²SCAN on insulators without moments, the highest optical frequency at Γ, without any longitudinal shift, was typically 1.3% from the measured one (91 crystals) and the entropy at 298 K 1.2% (62), with nine in ten within about 6 and 4%, but one soft polar mode was 30% too low."}, "notes": ["The force constants are from frozen waves at 5 distinct wavevectors, on a superlattice that is at least 17 Å across.", "The LO–TO splitting is from Born charges and ε∞ found by perturbation theory with r²SCAN.", "The optical frequencies at Γ are without the shift of the longitudinal modes.", "The sums over the modes are given whether or not the crystal survives to each temperature, and leave out anharmonicity and thermal expansion.", "An instability between the calculated wavevectors could be missed, as could a weak one to a uniform strain.", "The Debye temperature is that of a Debye spectrum with the same mean frequency, and can lie far from the usual one, which rests on the sound waves.", "The dispersion's lines are in the reciprocal axes of the conventional cell, and run from Γ up to the wave that doubles the primitive cell. A point with * is interpolated, which is least sure for the lowest branches, and can make a real mode imaginary. At ζ = 0 the longitudinal modes have their shift for that direction.", "The values leave out spin–orbit coupling.", "The remaining notes are on the crystal's structure and ground state.", "Without spin–orbit coupling, a narrow gap in r²SCAN+rVV10 of a compound of Sb, Te, Hg or Tl can be too wide as well as too narrow."], "structure": {"cell": {"a": 6.209}, "sites": [["Au", "3c", 0, 0.5, 0.5], ["Nb", "1b", 0.5, 0.5, 0.5], ["Te", "4e", 0.2462, 0.2462, 0.2462]], "relaxed_in": "r²SCAN+rVV10", "starting_structure": "a calculated one from the Alexandria database"}, "values": {"has_imaginary_modes": false, "highest_frequency_cm-1": 232, "optical_frequencies_at_gamma_cm-1": [35, 35, 35, 66, 66, 66, 103, 103, 103, 143, 143, 143, 146, 146, 146, 147, 147, 158, 225, 225, 225], "highest_longitudinal_frequency_at_gamma_cm-1": 226, "frequencies_at_zone_boundary_cm-1": {"M": [18, 37, 37, 37, 47, 47, 55, 66, 74, 106, 106, 106, 137, 140, 144, 144, 144, 148, 148, 150, 165, 227, 227, 230], "R": [19, 19, 19, 49, 49, 49, 53, 53, 82, 108, 108, 108, 140, 140, 140, 142, 142, 150, 150, 150, 168, 232, 232, 232], "X": [22, 22, 37, 37, 40, 46, 65, 65, 68, 103, 103, 108, 142, 142, 142, 143, 143, 147, 147, 149, 163, 224, 226, 226]}, "dispersion_cm-1": {"(ζ, 0, 0)": {"ζ = 0": [0, 0, 0, 35, 35, 35, 66, 66, 67, 103, 103, 104, 143, 143, 143, 146, 146, 146, 147, 147, 158, 225, 225, 226], "ζ = 1/8*": [9, 9, 18, 35, 35, 36, 65, 65, 68, 103, 103, 105, 143, 143, 143, 145, 146, 146, 147, 147, 158, 225, 225, 226], "ζ = 1/4*": [17, 17, 33, 36, 36, 38, 65, 65, 68, 103, 103, 106, 142, 142, 142, 144, 146, 146, 146, 148, 160, 225, 226, 226], "ζ = 3/8*": [21, 21, 37, 37, 40, 43, 65, 65, 68, 103, 103, 107, 141, 142, 142, 143, 144, 147, 147, 149, 162, 224, 226, 226], "ζ = 1/2": [22, 22, 37, 37, 40, 46, 65, 65, 68, 103, 103, 108, 142, 142, 142, 143, 143, 147, 147, 149, 163, 224, 226, 226]}, "(ζ, ζ, 0)": {"ζ = 0": [0, 0, 0, 35, 35, 35, 66, 66, 67, 103, 103, 104, 143, 143, 143, 146, 146, 146, 147, 147, 158, 225, 225, 226], "ζ = 1/8*": [14, 15, 23, 35, 35, 37, 65, 65, 68, 103, 103, 105, 142, 143, 143, 145, 145, 146, 147, 148, 159, 225, 226, 226], "ζ = 1/4*": [25, 25, 35, 36, 37, 43, 62, 65, 70, 104, 104, 106, 140, 141, 144, 144, 144, 146, 147, 149, 162, 225, 226, 227], "ζ = 3/8*": [22, 33, 36, 39, 43, 47, 58, 65, 73, 105, 105, 106, 138, 140, 143, 144, 145, 146, 147, 150, 164, 226, 227, 229], "ζ = 1/2": [18, 37, 37, 37, 47, 47, 55, 66, 74, 106, 106, 106, 137, 140, 144, 144, 144, 148, 148, 150, 165, 227, 227, 230]}, "(ζ, ζ, ζ)": {"ζ = 0": [0, 0, 0, 35, 35, 35, 66, 66, 67, 103, 103, 104, 143, 143, 143, 146, 146, 146, 147, 147, 158, 225, 225, 226], "ζ = 1/8*": [17, 17, 28, 34, 37, 37, 65, 65, 69, 103, 103, 106, 142, 142, 143, 145, 145, 145, 148, 148, 159, 225, 225, 226], "ζ = 1/4": [25, 25, 30, 41, 41, 45, 62, 62, 74, 105, 105, 107, 140, 140, 143, 144, 144, 144, 149, 149, 163, 227, 227, 229], "ζ = 3/8*": [23, 23, 23, 46, 46, 49, 57, 57, 80, 107, 107, 108, 140, 140, 141, 143, 143, 148, 150, 150, 167, 230, 230, 231], "ζ = 1/2": [19, 19, 19, 49, 49, 49, 53, 53, 82, 108, 108, 108, 140, 140, 140, 142, 142, 150, 150, 150, 168, 232, 232, 232]}}, "density_of_states": {"bin_width_cm-1": 20, "percent_of_modes": [1, 16, 10, 10, 0, 12, 3, 30, 4, 0, 0, 12]}, "mean_frequency_cm-1": 113, "mean_frequency_by_element_cm-1": {"Au": 74, "Nb": 188, "Te": 124}, "debye_temperature_of_the_mean_frequency_K": 217, "widest_gap_cm-1": 56, "branch_groups": [{"branches": 9, "range_cm-1": [0, 82], "kinetic_energy_percent": {"Au": 67, "Te": 30}}, {"branches": 3, "range_cm-1": [103, 108], "kinetic_energy_percent": {"Au": 40, "Te": 39, "Nb": 21}}, {"branches": 8, "range_cm-1": [137, 151], "kinetic_energy_percent": {"Te": 80, "Au": 20}}, {"branches": 1, "range_cm-1": [158, 168], "kinetic_energy_percent": {"Te": 89, "Au": 11}}, {"branches": 3, "range_cm-1": [224, 232], "kinetic_energy_percent": {"Nb": 72, "Te": 26}}], "zero_point_energy_meV_per_atom": 21.1, "vibrational_free_energy_meV_per_atom": {"50 K": 19, "100 K": 11, "200 K": -19, "298 K": -61, "600 K": -233, "1000 K": -521}, "vibrational_entropy_J_per_K_mol_atoms": {"50 K": 9.8, "100 K": 20.9, "200 K": 36.0, "298 K": 45.5, "600 K": 62.6, "1000 K": 75.3}, "isochoric_heat_capacity_J_per_K_mol_atoms": {"50 K": 12.3, "100 K": 19.5, "200 K": 23.3, "298 K": 24.2, "600 K": 24.7, "1000 K": 24.9}, "isochoric_specific_heat_at_298_K_J_per_g_K": 0.162, "mean_on_site_force_constant_N_per_m": {"Au": 86, "Nb": 217, "Te": 136}, "rms_displacement_along_one_axis_at_298_K_Å": {"Au": 0.14, "Nb": 0.093, "Te": 0.118}, "rms_displacement_along_one_axis_at_0_K_Å": {"Au": 0.041, "Nb": 0.036, "Te": 0.039}}, "ground_state": {"method": "r²SCAN+rVV10", "program": "dft", "energy_above_hull_meV_per_atom": 1, "magnetic_order": "none"}, "notes_on_the_results": {"notes": ["The zone's boundary is listed only where a wave doubles the cell. The softest mode there has 66% of its kinetic energy on Au and 34% on Te. Au moves furthest."]}, "run_times": {"this_property": ["r²SCAN+rVV10 single point (8 atoms, 128 k-points): 15 s on 4 vCPUs (AMD EPYC).", "r²SCAN+rVV10 single point, 21 runs: from 10 s (8 atoms, 128 k-points) to 63 s (32 atoms, 32 k-points) on 16 vCPUs (AMD EPYC), summing to 9.3 min.", "r²SCAN DFPT permittivity and Born charges with their ground state (8 atoms, 5×5×5 k-mesh, further k-points of its own for the field's response): 20 s on 16 vCPUs (AMD EPYC).", "phonopy, phonon spectrum and thermal properties from given force constants (8 atoms): 2 s on 4 vCPUs (AMD EPYC).", "phonopy, phonon density of states from given force constants (8 atoms): 1 s on 4 vCPUs (AMD EPYC).", "phonopy, phonon dispersion from given force constants (8 atoms): 2 s on 4 vCPUs (AMD EPYC).", "Together these used 2.6 vCPU-hours."]}}